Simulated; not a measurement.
{"formula": "LiCo(SeO4)2", "space_group": "C2/m", "property": "magnetic ordering temperature, exchange couplings and magnons", "method": {"name": "r²SCAN+U (U = 2.3 eV on Co) fit to collinear orders' energies, with a classical Monte Carlo", "program": "The DFT code and UppASD 6.0.2", "known_error": "On oxides and fluorides with a U it was mostly too low, and came within a quarter of the measured ordering temperature for 7 of 9 in our first test but only 1 of 11 in a second, where it gave 0.1 to 2 times the measured one, and it was far too high for a ferromagnetic iodide."}, "notes": ["These values belong to the calculated collinear order, which may well not be the real one, and another order would have others.", "The couplings are from the energies of collinear orders, with the relaxed crystal held. 10 runs were made, in cells of up to 24 atoms. The k-meshes have 30 to 45 points.", "They are fitted to E = −Σ J e·e over pairs of unit vectors, so a positive J favours parallel spins. There are 5 couplings, out to 8.5 Å, which take in those of longer bonds. The fit has no separate term for 2 bonds within that reach, the shortest at 8.10 Å, so their couplings are either missing or taken in by others. They have as many terms as there are energies, so nothing tests the fit.", "The model leaves out anisotropy, which can hold a collinear order against a small gain.", "The Curie–Weiss temperature is much rougher than an ordering temperature, and can have the wrong sign where couplings compete.", "A coupling's neighbours are the number of such pairs that an atom of its first site has, on average.", "With the same couplings, quantum spins S would have mean-field and Curie–Weiss temperatures (S + 1)/S times as large as these classical ones.", "With a U the couplings and magnons may still be too strong. Classical spins order too low, which can hide that in the temperature.", "The remaining notes are on the crystal's structure and ground state.", "In our tests on oxides, the gap in r²SCAN with a U missed measured ones by 0.5 eV on average, and was about as often too wide as too narrow.", "r²SCAN+U can choose the wrong magnetic order, or give one to a crystal that really has none."], "caution": "Some of these results are doubtful; see the notes after them.", "values": {"neel_temperature_K": null, "mean_field_temperature_K": null, "curie_weiss_temperature_K": -29, "model_keeps_the_order": false, "magnon_bandwidth_meV": null, "mean_spins_with_what_they_induce_μB": {"Co": 4.0}, "chief_couplings": [{"pair": "Co–Co", "distance_Å": 4.88, "neighbours": 4, "spins": "half opposed", "J_meV": 0.85}, {"pair": "Co–Co", "distance_Å": 5.44, "neighbours": 2, "spins": "opposed", "J_meV": -5.45}, {"pair": "Co–Co", "distance_Å": 6.49, "neighbours": 2, "spins": "parallel", "J_meV": -0.04}, {"pair": "Co–Co", "distance_Å": 8.03, "neighbours": 4, "spins": "half opposed", "J_meV": 0.0}, {"pair": "Co–Co", "distance_Å": 8.46, "neighbours": 4, "spins": "opposed", "J_meV": 0.0}]}, "structure": {"cell": {"a": 8.104, "b": 5.437, "c": 6.488, "beta": 91.59}, "sites": [["Li", "2a", 0, 0, 0], ["Co", "2c", 0, 0, 0.5], ["Se", "4i", 0.3486, 0, 0.2614], ["O", "4i", 0.2379, 0, 0.4731], ["O", "4i", 0.2424, 0, 0.0496], ["O", "8j", 0.0284, 0.2536, 0.7269]], "relaxed_in": "r²SCAN+U (U = 2.3 eV on Co)", "starting_structure": "a calculated one, made by putting other elements into a structure from the Materials Project or the Crystallography Open Database and relaxing it with the learned potential PET-OMat"}, "ground_state": {"method": "r²SCAN+U", "program": "dft", "energy_above_hull_meV_per_atom": 31, "magnetic_order": "antiferromagnetic", "kind_of_order_is_decided_in_this_method": false}, "notes_on_the_results": {"notes": ["All of one atom's couplings add up to: Co +10.8 meV. In such a sum each counts as positive where it favours this order. In the model, parallel spins lie 9.2 meV per spin above this order, with the structure held.", "Cooled in UppASD, the model ends in a spiral or canted state, 0.13 meV per spin below this order. That gain is 2.3% of the cooled state's energy. In that state the Co–Co pairs at 4.88 Å that are opposed in this order have a mean cosine of +0.05, and the Co–Co pairs at 4.88 Å that are parallel in this order have a mean cosine of +0.12.", "In a classical Monte Carlo (UppASD) the cooled state orders at 6.0 K, against 43 K in mean field. Since that state isn't the collinear order that was calculated, neither of its temperatures is given as a value. In two directions or three the order has next to no stiffness against a slow twist, since its couplings are weak there, or cancel. The Monte Carlo's figure then rests on what little holds the order together, and on the shape of the sample that was simulated, so it isn't given as a value. Whether and where the real crystal orders would also depend on quantum fluctuations and on the anisotropy, which is left out."]}, "run_times": {"this_property": ["r²SCAN+U single point, 4 runs (24 atoms, spin-polarised): from 6 s (45 k-points) to 27 s (32 k-points) on 16 vCPUs, summing to 63 s.", "r²SCAN+U single point, 6 runs (24 atoms, spin-polarised): from 26 s to 43 s (both of those: 30 k-points) on 4 vCPUs (Intel Xeon), summing to 3.6 min.", "UppASD, classical Heisenberg Monte Carlo temperature scan with the model's ground state (2 spins and 16 couplings per cell, supercells of some thousands of spins): 27 s on 16 vCPUs (AMD EPYC).", "Together these used 38 vCPU-minutes."]}}